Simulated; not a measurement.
{"formula": "Sr2CoNbO6", "space_group": "Fm-3m", "property": "phonon spectrum", "method": {"name": "harmonic phonons by finite displacements in r²SCAN+U", "program": "The DFT code for the forces and phonopy 4.13 for the interpolation, with our own scripts for the force constants and sums", "known_error": "In our tests of r²SCAN on insulators without moments, the highest optical frequency at Γ, without any longitudinal shift, was typically 1.3% from the measured one (91 crystals) and the entropy at 298 K 1.2% (62), with nine in ten within about 6 and 4%, but one soft polar mode was 30% too low."}, "notes": ["The force constants are from frozen waves at 6 distinct wavevectors, on a superlattice that is at least 15 Å across.", "The LO–TO splitting is from Born charges and ε∞ found by perturbation theory with r²SCAN+U.", "The sums over the modes are given whether or not the crystal survives to each temperature, and leave out anharmonicity and thermal expansion.", "An instability between the calculated wavevectors could be missed, as could a weak one to a uniform strain.", "The Debye temperature is that of a Debye spectrum with the same mean frequency, and can lie far from the usual one, which rests on the sound waves.", "The dispersion's lines are in the reciprocal axes of the conventional cell, and run from Γ up to the wave that doubles the primitive cell. A point with * is interpolated, which is least sure for the lowest branches, and can make a real mode imaginary. At ζ = 0 the longitudinal modes have their shift for that direction.", "The remaining notes are on the crystal's structure and ground state.", "In a compound of low-spin Fe, Co or Ni without moments, the gap in r²SCAN+U can be too wide as well as too narrow."], "structure": {"cell": {"a": 7.771}, "sites": [["Sr", "8c", 0.25, 0.25, 0.25], ["Co", "4a", 0, 0, 0], ["Nb", "4b", 0.5, 0.5, 0.5], ["O", "24e", 0.2462, 0, 0]], "relaxed_in": "r²SCAN+U (U = 2.3 eV on Co)", "starting_structure": "a calculated one from the Alexandria database"}, "values": {"has_imaginary_modes": false, "highest_frequency_cm-1": 845, "optical_frequencies_at_gamma_cm-1": [43, 43, 43, 142, 142, 142, 149, 149, 149, 310, 310, 310, 330, 330, 330, 402, 402, 402, 438, 438, 438, 583, 583, 583, 667, 667, 845], "frequencies_at_zone_boundary_cm-1": {"X": [86, 106, 106, 111, 113, 113, 175, 175, 184, 219, 270, 270, 275, 308, 308, 332, 341, 341, 361, 361, 434, 434, 466, 500, 571, 575, 575, 670, 779, 823], "L": [100, 100, 111, 124, 124, 146, 185, 185, 188, 188, 211, 243, 247, 296, 306, 306, 364, 364, 385, 385, 425, 425, 465, 478, 634, 634, 644, 644, 802, 829]}, "dispersion_cm-1": {"(ζ, 0, 0)": {"ζ = 0": [0, 0, 0, 43, 43, 43, 142, 142, 142, 149, 149, 174, 310, 310, 310, 330, 330, 366, 402, 402, 438, 438, 438, 455, 583, 583, 667, 667, 779, 845], "ζ = 1/2": [68, 79, 79, 128, 129, 129, 140, 157, 157, 178, 178, 210, 311, 313, 313, 322, 339, 339, 384, 384, 437, 437, 452, 478, 579, 579, 644, 668, 783, 836], "ζ = 1": [86, 106, 106, 111, 113, 113, 175, 175, 184, 219, 270, 270, 275, 308, 308, 332, 341, 341, 361, 361, 434, 434, 466, 500, 571, 575, 575, 670, 779, 823]}, "(ζ, ζ, 0)": {"ζ = 0": [0, 0, 0, 43, 43, 43, 142, 142, 142, 149, 149, 174, 310, 310, 310, 330, 330, 366, 402, 402, 438, 438, 438, 455, 583, 583, 667, 667, 779, 845], "ζ = 1/2": [95, 96, 116, 122, 128, 153, 175, 181, 185, 189, 193, 223, 265, 291, 317, 334, 340, 367, 375, 411, 413, 418, 474, 478, 576, 634, 645, 655, 794, 829], "ζ = 1": [86, 106, 106, 111, 113, 113, 175, 175, 184, 219, 270, 270, 275, 308, 308, 332, 341, 341, 361, 361, 434, 434, 466, 500, 571, 575, 575, 670, 779, 823]}, "(ζ, ζ, ζ)": {"ζ = 0": [0, 0, 0, 43, 43, 43, 142, 142, 142, 149, 149, 174, 310, 310, 310, 330, 330, 366, 402, 402, 438, 438, 438, 455, 583, 583, 667, 667, 779, 845], "ζ = 1/4*": [73, 73, 124, 127, 127, 127, 129, 139, 139, 168, 168, 185, 290, 315, 315, 338, 338, 344, 396, 396, 432, 432, 450, 469, 599, 599, 662, 662, 775, 843], "ζ = 1/2": [100, 100, 111, 124, 124, 146, 185, 185, 188, 188, 211, 243, 247, 296, 306, 306, 364, 364, 385, 385, 425, 425, 465, 478, 634, 634, 644, 644, 802, 829]}}, "density_of_states": {"bin_width_cm-1": 50, "percent_of_modes": [0, 4, 16, 12, 7, 6, 11, 9, 7, 6, 0, 5, 5, 4, 0, 3, 3]}, "mean_frequency_cm-1": 347, "mean_frequency_by_element_cm-1": {"Sr": 132, "Co": 336, "Nb": 271, "O": 433}, "debye_temperature_of_the_mean_frequency_K": 666, "widest_gap_cm-1": 103, "branch_groups": [{"branches": 24, "range_cm-1": [0, 500], "kinetic_energy_percent": {"O": 51, "Sr": 25, "Co": 12, "Nb": 12}}, {"branches": 4, "range_cm-1": [571, 670], "kinetic_energy_percent": {"O": 96}}, {"branches": 1, "range_cm-1": [773, 802], "kinetic_energy_percent": {"O": 93}}, {"branches": 1, "range_cm-1": [820, 845], "kinetic_energy_percent": {"O": 98}}], "zero_point_energy_meV_per_atom": 64.6, "vibrational_free_energy_meV_per_atom": {"50 K": 64, "100 K": 63, "200 K": 53, "298 K": 36, "600 K": -52, "1000 K": -226}, "vibrational_entropy_J_per_K_mol_atoms": {"50 K": 1.1, "100 K": 4.9, "200 K": 13.2, "298 K": 20.2, "600 K": 35.2, "1000 K": 47.4}, "isochoric_heat_capacity_J_per_K_mol_atoms": {"50 K": 3.0, "100 K": 8.3, "200 K": 15.6, "298 K": 19.3, "600 K": 23.2, "1000 K": 24.3}, "isochoric_specific_heat_at_298_K_J_per_g_K": 0.457, "mean_on_site_force_constant_N_per_m": {"Sr": 103, "Co": 444, "Nb": 505, "O": 215}, "rms_displacement_along_one_axis_at_298_K_Å": {"Sr": 0.078, "Co": 0.048, "Nb": 0.051, "O": 0.083}, "rms_displacement_along_one_axis_at_0_K_Å": {"Sr": 0.04, "Co": 0.032, "Nb": 0.03, "O": 0.057}}, "ground_state": {"method": "r²SCAN+U", "program": "dft", "energy_above_hull_meV_per_atom": 0, "magnetic_order": "none"}, "notes_on_the_results": {"notes": ["The optical frequencies at Γ are without the shift of the longitudinal modes, which takes none above the highest.", "The zone's boundary is listed only where a wave doubles the cell. The softest mode there has 100% of its kinetic energy on O, and moves the atoms mostly across the wavevector. O moves furthest."]}, "run_times": {"this_property": ["r²SCAN+U single point, 5 runs (10 atoms, 256 k-points): 9 to 33 s each on 4 vCPUs (AMD EPYC), summing to 2.4 min.", "r²SCAN+U single point, 20 runs: from 13 s (20 atoms, 128 k-points) to 63 s (40 atoms, 64 k-points) on 16 vCPUs, summing to 11 min.", "r²SCAN+U DFPT permittivity and Born charges with their ground state (10 atoms, 5×5×5 k-mesh, further k-points of its own for the field's response): 46 s on 4 vCPUs (AMD EPYC).", "phonopy, phonon spectrum and thermal properties from given force constants (10 atoms): 3 s on 4 vCPUs (AMD EPYC).", "phonopy, phonon density of states from given force constants (10 atoms): 3 s on 4 vCPUs (AMD EPYC).", "phonopy, phonon dispersion from given force constants (10 atoms): 2 s on 4 vCPUs (AMD EPYC).", "Together these used 3.1 vCPU-hours."]}}